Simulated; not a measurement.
{"series": "The ions of Ru(CO)ₙ(CNMe), in the gas", "what_changes": "the number of CO ligands, n", "about": "These values are gathered from the members' own records, and the series may have further members that aren't given here. A pair of members is compared in the methods that have both. The methods disagree on it if two put it in opposite orders, each by more than any stated margin, and it's otherwise too close to tell if one is within that margin. Signs are counted likewise. A percentage is null where the mean size is within the margin. Agreement between methods doesn't show that they're right.", "quantities": [{"quantity": "the vertical ionisation energy, in eV", "methods_and_checks": ["Single points in PySCF, in a triple-zeta basis with diffuse functions (quadruple zeta for CCSD(T)), on ωB97X-D3(BJ) structures, with a shared spin–orbit shift and, unless the value is vertical, zero-point energy. A member may never have been made. The check that follows covers only the members that are marked as within it. On 24 measured vertical ionisation energies of transition metals' compounds (d⁰ and d¹⁰ halides and oxides, metallocenes and two carbonyls), ωB97M-V is off by a mean of 0.22 eV (2.3%), which passes the limit of 5% that was set beforehand, as do its trends."], "members": [{"member": "Ru(CNMe)", "ωB97M-V": 6.33, "PBE0-D3(BJ)": 6.4, "r²SCAN-D4": 6.54, "B2GP-PLYP-D3(BJ)": 6.49, "CCSD(T)": 6.35}, {"member": "Ru(CO)(CNMe)", "note": "The methods disagree on the spin of Ru(CO)(CNMe): the triplet is lower in ωB97M-V, by up to 0.08 eV. The relaxed Ru(CO)(CNMe) is taken as the singlet in every method.", "ωB97M-V": 6.53, "PBE0-D3(BJ)": 6.64, "r²SCAN-D4": 6.74, "B2GP-PLYP-D3(BJ)": 7.0, "CCSD(T)": 6.85}, {"member": "Ru(CO)2(CNMe)", "ωB97M-V": 6.44, "PBE0-D3(BJ)": 6.56, "r²SCAN-D4": 6.66, "B2GP-PLYP-D3(BJ)": 6.9, "CCSD(T)": 6.72}, {"member": "Ru(CO)3(CNMe)", "note": "In B2GP-PLYP-D3(BJ), Ru(CO)3(CNMe)⁺ at the neutral's structure slid away from the electronic state that it started in.", "ωB97M-V": 7.37, "PBE0-D3(BJ)": 7.56, "r²SCAN-D4": 7.66, "B2GP-PLYP-D3(BJ)": 7.92}, {"member": "Ru(CO)4(CNMe)", "ωB97M-V": 7.65, "PBE0-D3(BJ)": 7.79, "r²SCAN-D4": 7.86, "B2GP-PLYP-D3(BJ)": 8.01}], "agreement": {"margin": 0.05, "all methods": {"on_each_member's_sign": {"agree": 5, "disagree": 0}, "on_each_pair's_order": {"agree": 10, "disagree": 0}}, "PBE0-D3(BJ) against ωB97M-V": {"on_each_member's_sign": {"agree": 5, "disagree": 0}, "on_each_pair's_order": {"agree": 10, "disagree": 0}, "mean_difference": 0.126, "mean_absolute_difference_as_percent_of_the_mean_size": 1.8, "mean_absolute_difference_in_changes_between_members_as_percent_of_their_mean_size": 7.6}, "r²SCAN-D4 against ωB97M-V": {"on_each_member's_sign": {"agree": 5, "disagree": 0}, "on_each_pair's_order": {"agree": 10, "disagree": 0}, "mean_difference": 0.228, "mean_absolute_difference_as_percent_of_the_mean_size": 3.3, "mean_absolute_difference_in_changes_between_members_as_percent_of_their_mean_size": 4.8}, "B2GP-PLYP-D3(BJ) against ωB97M-V": {"on_each_member's_sign": {"agree": 5, "disagree": 0}, "on_each_pair's_order": {"agree": 10, "disagree": 0}, "mean_difference": 0.4, "mean_absolute_difference_as_percent_of_the_mean_size": 5.8, "mean_absolute_difference_in_changes_between_members_as_percent_of_their_mean_size": 24.9}, "CCSD(T) against ωB97M-V": {"on_each_member's_sign": {"agree": 3, "disagree": 0}, "on_each_pair's_order": {"agree": 3, "disagree": 0}, "mean_difference": 0.207, "mean_absolute_difference_as_percent_of_the_mean_size": 3.2, "mean_absolute_difference_in_changes_between_members_as_percent_of_their_mean_size": 150.0}}}, {"quantity": "the adiabatic ionisation energy, in eV", "methods_and_checks": ["Single points in PySCF, in a triple-zeta basis with diffuse functions (quadruple zeta for CCSD(T)), on ωB97X-D3(BJ) structures, with a shared spin–orbit shift and, unless the value is vertical, zero-point energy. A member may never have been made. Each ion has the lowest form that any start reached. Other isomers weren't searched for, and may lie lower. The check that follows covers only the members that are marked as within it. On 23 measured adiabatic ionisation energies of transition metals' compounds (small oxides, carbonyls, Cp compounds and three monofluorides), ωB97M-V is off by a mean of 0.22 eV (2.9%), which passes the limit of 5% that was set beforehand, as do its trends."], "members": [{"member": "Ru(CNMe)", "ωB97M-V": 6.1, "PBE0-D3(BJ)": 6.3, "r²SCAN-D4": 6.52, "B2GP-PLYP-D3(BJ)": 6.37, "CCSD(T)": 6.24}, {"member": "Ru(CO)(CNMe)", "note": "The methods disagree on the spin of Ru(CO)(CNMe): the triplet is lower in ωB97M-V, by up to 0.08 eV. The relaxed Ru(CO)(CNMe) is taken as the singlet in every method. ωB97M-V is 0.48 eV from CCSD(T) for this value, so the main value is unsure.", "ωB97M-V": 6.08, "PBE0-D3(BJ)": 6.34, "r²SCAN-D4": 6.55, "B2GP-PLYP-D3(BJ)": 6.76, "CCSD(T)": 6.57}, {"member": "Ru(CO)2(CNMe)", "note": "ωB97M-V is 0.39 eV from CCSD(T) for this value, so the main value is unsure.", "ωB97M-V": 6.24, "PBE0-D3(BJ)": 6.47, "r²SCAN-D4": 6.63, "B2GP-PLYP-D3(BJ)": 6.85, "CCSD(T)": 6.63}, {"member": "Ru(CO)3(CNMe)", "note": "ωB97M-V lies 0.32 eV outside the other functionals' range for this value, so the main value is unsure. In smaller compounds of transition metals where it did so, CCSD(T) usually lay towards the others.", "ωB97M-V": 6.34, "PBE0-D3(BJ)": 6.66, "r²SCAN-D4": 6.9, "B2GP-PLYP-D3(BJ)": 7.0}, {"member": "Ru(CO)4(CNMe)", "ωB97M-V": 6.64, "PBE0-D3(BJ)": 6.85, "r²SCAN-D4": 7.0, "B2GP-PLYP-D3(BJ)": 7.09}], "agreement": {"margin": 0.05, "all methods": {"on_each_member's_sign": {"agree": 5, "disagree": 0}, "on_each_pair's_order": {"agree": 9, "disagree": 0, "too_close_to_tell": 1}}, "PBE0-D3(BJ) against ωB97M-V": {"on_each_member's_sign": {"agree": 5, "disagree": 0}, "on_each_pair's_order": {"agree": 9, "disagree": 0, "too_close_to_tell": 1}, "mean_difference": 0.244, "mean_absolute_difference_as_percent_of_the_mean_size": 3.9, "mean_absolute_difference_in_changes_between_members_as_percent_of_their_mean_size": 21.3}, "r²SCAN-D4 against ωB97M-V": {"on_each_member's_sign": {"agree": 5, "disagree": 0}, "on_each_pair's_order": {"agree": 9, "disagree": 0, "too_close_to_tell": 1}, "mean_difference": 0.44, "mean_absolute_difference_as_percent_of_the_mean_size": 7.0, "mean_absolute_difference_in_changes_between_members_as_percent_of_their_mean_size": 35.3}, "B2GP-PLYP-D3(BJ) against ωB97M-V": {"on_each_member's_sign": {"agree": 5, "disagree": 0}, "on_each_pair's_order": {"agree": 9, "disagree": 0, "too_close_to_tell": 1}, "mean_difference": 0.534, "mean_absolute_difference_as_percent_of_the_mean_size": 8.5, "mean_absolute_difference_in_changes_between_members_as_percent_of_their_mean_size": 75.7}, "CCSD(T) against ωB97M-V": {"on_each_member's_sign": {"agree": 3, "disagree": 0}, "on_each_pair's_order": {"agree": 2, "disagree": 0, "too_close_to_tell": 1}, "mean_difference": 0.34, "mean_absolute_difference_as_percent_of_the_mean_size": 5.5, "mean_absolute_difference_in_changes_between_members_as_percent_of_their_mean_size": 218.7}}}, {"quantity": "the adiabatic electron affinity, in eV", "methods_and_checks": ["Single points in PySCF, in a triple-zeta basis with diffuse functions (quadruple zeta for CCSD(T)), on ωB97X-D3(BJ) structures, with a shared spin–orbit shift and, unless the value is vertical, zero-point energy. A member may never have been made. Each ion has the lowest form that any start reached. Other isomers weren't searched for, and may lie lower. The check that follows covers only the members that are marked as within it. On 36 measured adiabatic electron affinities of transition metals' compounds (mostly oxides and carbonyls, with only two halides), ωB97M-V is off by a mean of 0.20 eV (9.8%), which passes the limit of 12% that was set beforehand, as do its trends."], "members": [{"member": "Ru(CNMe)", "note": "ωB97M-V is 0.51 eV from CCSD(T) for this value, so the main value is unsure. In the reference determinant of CCSD(T), Ru(CNMe)⁻ is a mixture of spins (⟨S²⟩ is 1.13, against 0.75 for a pure doublet), which makes CCSD(T) and B2GP-PLYP-D3(BJ) less sure.", "ωB97M-V": 0.65, "PBE0-D3(BJ)": 0.77, "r²SCAN-D4": 1.01, "B2GP-PLYP-D3(BJ)": 0.7, "CCSD(T)": 1.16}, {"member": "Ru(CO)(CNMe)", "note": "The methods disagree on the spin of Ru(CO)(CNMe): the triplet is lower in ωB97M-V, by up to 0.08 eV. The relaxed Ru(CO)(CNMe) is taken as the singlet in every method.", "ωB97M-V": 0.77, "PBE0-D3(BJ)": 0.93, "r²SCAN-D4": 1.12, "B2GP-PLYP-D3(BJ)": 1.15, "CCSD(T)": 1.04}, {"member": "Ru(CO)2(CNMe)", "ωB97M-V": 0.98, "PBE0-D3(BJ)": 1.27, "r²SCAN-D4": 1.55, "B2GP-PLYP-D3(BJ)": 1.3, "CCSD(T)": 1.22}, {"member": "Ru(CO)3(CNMe)", "ωB97M-V": 1.1, "PBE0-D3(BJ)": 1.33, "r²SCAN-D4": 1.55, "B2GP-PLYP-D3(BJ)": 1.35}, {"member": "Ru(CO)4(CNMe)", "note": "Ru(CO)4(CNMe)⁻ has 1 stretched or broken Ru–C bond (6.49 Å). Without the long bond, its pieces are C4O4Ru (Hirshfeld charge -0.94) and C2H3N (Hirshfeld charge -0.06). So this value isn't comparable with an intact ion's.", "ωB97M-V": 0.54, "PBE0-D3(BJ)": 0.64, "r²SCAN-D4": 0.81, "B2GP-PLYP-D3(BJ)": 0.66}], "agreement": {"margin": 0.05, "all methods": {"on_each_member's_sign": {"agree": 5, "disagree": 0}, "on_each_pair's_order": {"agree": 7, "disagree": 1, "too_close_to_tell": 2}}, "PBE0-D3(BJ) against ωB97M-V": {"on_each_member's_sign": {"agree": 5, "disagree": 0}, "on_each_pair's_order": {"agree": 10, "disagree": 0}, "mean_difference": 0.18, "mean_absolute_difference_as_percent_of_the_mean_size": 22.3, "mean_absolute_difference_in_changes_between_members_as_percent_of_their_mean_size": 33.8}, "r²SCAN-D4 against ωB97M-V": {"on_each_member's_sign": {"agree": 5, "disagree": 0}, "on_each_pair's_order": {"agree": 9, "disagree": 0, "too_close_to_tell": 1}, "mean_difference": 0.4, "mean_absolute_difference_as_percent_of_the_mean_size": 49.5, "mean_absolute_difference_in_changes_between_members_as_percent_of_their_mean_size": 48.3}, "B2GP-PLYP-D3(BJ) against ωB97M-V": {"on_each_member's_sign": {"agree": 5, "disagree": 0}, "on_each_pair's_order": {"agree": 8, "disagree": 0, "too_close_to_tell": 2}, "mean_difference": 0.224, "mean_absolute_difference_as_percent_of_the_mean_size": 27.7, "mean_absolute_difference_in_changes_between_members_as_percent_of_their_mean_size": 59.3}, "CCSD(T) against ωB97M-V": {"on_each_member's_sign": {"agree": 3, "disagree": 0}, "on_each_pair's_order": {"agree": 2, "disagree": 1}, "mean_difference": 0.34, "mean_absolute_difference_as_percent_of_the_mean_size": 42.5, "mean_absolute_difference_in_changes_between_members_as_percent_of_their_mean_size": 81.8}}}, {"quantity": "the peak of the total cross section for ionisation by electrons, in Å²", "methods_and_checks": ["The binary-encounter-Bethe (BEB) model, on PySCF's Hartree–Fock orbitals with its threshold moved to DFT's ionisation energy, or on G₀W₀'s levels from ωB97X-D3(BJ). Both have core potentials beyond Ne. On 1 measured peak cross section of a transition metal's compound, BEB on Hartree–Fock's levels is off by 0.30 Å² (2.0%), but that is too few to judge."], "members": [{"member": "Ru(CNMe)", "BEB on Hartree–Fock's levels": 14.5, "BEB on G₀W₀'s levels": 17.2}, {"member": "Ru(CO)(CNMe)", "note": "The methods disagree on the spin of Ru(CO)(CNMe): the triplet is lower in ωB97M-V, by up to 0.08 eV. The relaxed Ru(CO)(CNMe) is taken as the singlet in every method.", "BEB on Hartree–Fock's levels": 16.1, "BEB on G₀W₀'s levels": 18.6}, {"member": "Ru(CO)2(CNMe)", "BEB on Hartree–Fock's levels": 18.0, "BEB on G₀W₀'s levels": 21.1}, {"member": "Ru(CO)3(CNMe)", "BEB on Hartree–Fock's levels": 19.4, "BEB on G₀W₀'s levels": 23.0}, {"member": "Ru(CO)4(CNMe)", "BEB on Hartree–Fock's levels": 21.4, "BEB on G₀W₀'s levels": 25.1}], "agreement": {"BEB on G₀W₀'s levels against BEB on Hartree–Fock's levels": {"on_each_member's_sign": {"agree": 5, "disagree": 0}, "on_each_pair's_order": {"agree": 10, "disagree": 0}, "mean_difference": 3.12, "mean_absolute_difference_as_percent_of_the_mean_size": 17.4, "mean_absolute_difference_in_changes_between_members_as_percent_of_their_mean_size": 19.3}}}, {"quantity": "the mean static electronic polarisability, in Å³", "methods_and_checks": ["ωB97M-V without its VV10 term, in PySCF, with all electrons in x2c-TZVPPall and diffuse functions. The polarisability is the electronic part alone, from the dipole in small static fields. The check that follows covers only the members that are marked as within it. On 16 measured polarisabilities (of hydrides, halides, three metallocenes and OsO4), ωB97M-V is off by a mean of 0.31 Å³ (3.6%), which passes the limit of 6% that was set beforehand, as do its trends."], "members": [{"member": "Ru(CNMe)", "ωB97M-V": 12.7}, {"member": "Ru(CO)(CNMe)", "note": "The methods disagree on the spin of Ru(CO)(CNMe): the triplet is lower in ωB97M-V, by up to 0.08 eV. The relaxed Ru(CO)(CNMe) is taken as the singlet in every method.", "ωB97M-V": 14.6}, {"member": "Ru(CO)2(CNMe)", "ωB97M-V": 17.1}, {"member": "Ru(CO)3(CNMe)", "ωB97M-V": 18.8}, {"member": "Ru(CO)4(CNMe)", "ωB97M-V": 20.0}]}]}